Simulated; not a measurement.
{"formula": "Lu2Mo3O12", "space_group": "P-42_1m", "property": "orbital make-up of the electronic states", "method": {"name": "r²SCAN, with Löwdin's projections of the states", "program": "our DFT code", "known_error": "In our tests on 61 crystals, our DFT code and VASP agreed within 0.05 eV on a centre and 1 point on a share nine times in ten, but another choice of orbitals often changes a share by 10 to 60% of itself, and typically moves a centre by 0.1 eV, or by 0.3 for an early metal's d and 0.7 for a metal's p."}, "notes": ["Our DFT code projects the states on free atoms' orbitals, made orthogonal by Löwdin's method, and our own script averages over energy, so counts and shares are approximate.", "A shell's centre is the mean energy of the middle 80% of its filled states, over all its element's atoms, and its marks are the means around their 10% and 90% points. Its count includes its share of the bonds, so a formally empty shell has one too.", "What a shell has below the lowest energy that is counted, as in the 2s bands of N, O and F, is left out, so its count can be short.", "Energies are from the valence-band top, and states are counted down to −12 eV. A shell may have gaps between its marks, so its centre is a mean and needn't be a level. Weight in a distant band can pull a mark far out, and the centre too.", "The shares of the highest filled and the lowest empty state are means over any states that are degenerate with them. Those within 0.3 eV can differ, since a flatter band nearby can outweigh that state.", "The rest of the states lies in shells that aren't named, such as most elements' outer s, or in no orbital, as between the atoms. Most metals' empty p shells aren't projected on, so their neighbours' counts and shares take in part of that weight.", "The d shell of Lu is wide enough to take in part of the neighbours' states, so its weight in the filled states can be too high.", "r²SCAN puts Lu's filled 4f levels too high, so their centre is too shallow.", "These states are calculated without spin–orbit coupling, which would split Lu 4f.", "The remaining notes are on the crystal's structure and ground state.", "In a wide-gap oxide of Ti, V, Nb, Ta, Mo or W, the gap in r²SCAN is typically 0 to 15% below the measured edge of absorption, by our tests."], "structure": {"cell": {"a": 7.267, "c": 10.44}, "sites": [["Lu", "4e", 0.1851, 0.6851, 0.2613], ["Mo", "2a", 0, 0, 0], ["Mo", "4e", 0.2058, 0.7058, 0.6443], ["O", "4e", 0.1932, 0.6932, 0.4768], ["O", "4e", 0.3746, 0.8746, 0.691], ["O", "8f", 0.0082, 0.2244, 0.7046], ["O", "8f", 0.0404, 0.8069, 0.098]], "relaxed_in": "r²SCAN", "starting_structure": "a guess, made by putting other elements into another crystal's structure, and relaxing or resizing it with learned potentials"}, "values": {"filled_shells": {"Lu 5d": {"electrons_per_atom": 1.1, "centre_eV": -2.88, "lower_mark_eV": -4.3, "upper_mark_eV": -1.1}, "Lu 4f": {"electrons_per_atom": 14.0, "centre_eV": -1.58, "lower_mark_eV": -2.0, "upper_mark_eV": -1.1}, "Mo 4d": {"electrons_per_atom": 3.4, "centre_eV": -3.68, "lower_mark_eV": -4.4, "upper_mark_eV": -2.4}, "O 2p": {"electrons_per_atom": 4.8, "centre_eV": -1.98, "lower_mark_eV": -4.1, "upper_mark_eV": -0.3}}, "shares_within_0.3_eV_of_the_valence_band_top_percent": {"O 2p": 95, "Lu 4f": 2, "Mo 4d": 1, "the rest": 2}, "shares_within_0.3_eV_of_the_conduction_band_bottom_percent": {"Mo 4d": 54, "O 2p": 27, "Lu 5d": 14, "the rest": 4}, "shares_of_the_highest_filled_state_percent": {"O 2p": 96, "Lu 4f": 2, "the rest": 2}, "shares_of_the_lowest_empty_state_percent": {"Mo 4d": 55, "O 2p": 22, "Lu 5d": 19, "the rest": 4}}, "ground_state": {"method": "r²SCAN", "program": "our DFT code", "energy_above_hull_meV_per_atom": 13, "magnetic_order": "none"}, "notes_on_the_results": {"notes": ["The remaining notes are on the crystal's structure and ground state.", "The crystal lies 13 meV per atom above another structure of this formula, one from the Materials Project in space group Pbcn."]}, "run_times": {"this_property": ["Our DFT code, r²SCAN single point with density of states (34 atoms, 48 k-points, 384-point k-mesh for the density of states): 2.2 min on 16 vCPUs (AMD EPYC)."]}}